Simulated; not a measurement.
{"series": "Oxygen vacancies in amorphous In–W oxide (In:W = 14:1)", "what_changes": "the site, named by the metals about the O that was taken out", "about": "These values are gathered from the members' own records, and the series may have further members that aren't given here. A pair of members is compared in the methods that have both. The methods disagree on it if two put it in opposite orders, each by more than any stated margin, and it's otherwise too close to tell if one is within that margin. Signs are counted likewise. A percentage is null where the mean size is within the margin. Agreement between methods doesn't show that they're right.", "quantities": [{"quantity": "the level (+2/0) from the conduction edge, in eV", "methods_and_checks": ["Plane-wave PAW DFT, in periodic amorphous cells of 52 to 72 metal atoms that a learned potential quenched and r²SCAN relaxed. r²SCAN found the structures, and the hybrids are single points there. DD-PBE0 has 1/ε∞ of exact exchange, and HISS is a double range-separated hybrid. \"HSE06, relaxed\" is no single point, but has each structure converged again in HSE06. At each charge DFT relaxed starting structures about the site, and for a full shell that stayed there a learned potential proposed more. The lowest form at the site was taken, which needn't be the lowest in the cell. Where hops were searched, it then settled, step by step, into any lower minimum that it reaches with its electrons kept, either over less than 0.2 eV or, if that minimum is no hop away, by a way no higher than its lowest hop. Values are for the settled form unless they say otherwise. No search was made for single electrons on one or two W ions, which r²SCAN may not hold. A vacancy lies at that O site of the perfect film which is left over when all O are matched to those by the least movement, so it can move while trapped electrons stay on some of the same metals. An ionised one often settles at another site, and its main level then includes that move. Annealing, which wasn't done, would let an ionised one find lower sites and the glass close up further about it, and so raise its levels. Where no other start held two electrons, some moved metals or an O by 1 to 3 Å to make room for them, and how fast such a form arises is unknown. A formation energy has the Fermi level at the conduction edge, counts O from ½O₂ and H from ½H₂ at rest, and has Kumagai and Oba's correction for a charge's images. A level (q/q′) is the Fermi level at which those charges tie. Levels are counted from the same method's conduction edge in the perfect cell, with its atoms at rest, so a negative one is in the gap and a positive one in the band. A site that has no such form, as one that traps nothing, has no value. A random sample of defects was repeated, across some tens of amorphous oxides of In or Sn with various other cations. From each method's conduction edge, 136 levels lay on average 0.53 eV higher in r²SCAN than in the RPA with G₀W₀'s edge, and 0.38 higher in HSE06 (20 and 14% of G₀W₀'s gap). DD-PBE0's and HISS's differed from the RPA's by 2 and 4% of it (root mean squares), though their gaps are 19 and 23% wider. None of those was a one-electron level, or that of a hydroxyl's own search. Shallow forms may ionise in a larger cell. Nothing that this method gives for defects in this film has been checked against measurements. Against six measured amorphous oxides with Sn or Mg, HSE06's gaps were on average 31% too narrow, and HISS's and DD-PBE0's 12 and 15% off (root mean squares). What follows is of the same method in oxides of In, Ga and Zn alone. We found no measured thermodynamic level or formation energy of this defect in an amorphous film, so those and their trends with composition are unchecked. In crystalline ZnO, each method makes the vacancy deep, with no stable +1 charge, as is observed. Its filled level's depth there was 32% (1.0 eV) less than its absorption peak's energy in HSE06, which misses our bar of 0.8 eV, and 9 to 11% less in DD-PBE0 and HISS. With no bar set, 53 neutral vacancies' filled levels in amorphous InGaZnO₄ were compared with the mean optical depths of states in two sorts of transistor, which were put down to vacancies only by comparison with DFT. On average HSE06's were 17 and 31% too shallow, DD-PBE0's 36 and 13% too deep, and HISS's within 15%. HSE06's gap of amorphous InGaZnO₄ is 21% under measured ones, and DD-PBE0's and HISS's are 8 to 9% over."], "members": [{"member": "cell 1, site 107 (W3)", "note": "Its trapped form is shallow in r²SCAN.", "r²SCAN": 1.71, "HSE06": 1.54, "DD-PBE0": 1.27, "HISS": 1.23, "HSE06, relaxed": 1.55}, {"member": "cell 1, site 68 (In4)", "r²SCAN": 0.96, "HSE06": 0.77, "DD-PBE0": 0.5, "HISS": 0.44, "HSE06, relaxed": 0.74}, {"member": "cell 1, site 88 (In3)", "note": "It traps nothing in r²SCAN."}, {"member": "cell 1, site 95 (In4)", "r²SCAN": 0.36, "HSE06": 0.24, "DD-PBE0": -0.04, "HISS": -0.02, "HSE06, relaxed": 0.22}, {"member": "cell 2, site 102 (In4)", "note": "Its trapped form is shallow in r²SCAN.", "r²SCAN": 0.89, "HSE06": 0.78, "DD-PBE0": 0.51, "HISS": 0.55, "HSE06, relaxed": 0.7}, {"member": "cell 2, site 125 (In4)", "note": "It traps nothing in r²SCAN."}, {"member": "cell 2, site 130 (In4)", "note": "It traps nothing in r²SCAN."}, {"member": "cell 2, site 141 (In3)", "r²SCAN": 0.13, "HSE06": -0.05, "DD-PBE0": -0.32, "HISS": -0.4, "HSE06, relaxed": -0.07}, {"member": "cell 3, site 100 (In3)", "r²SCAN": 0.19, "HSE06": 0.01, "DD-PBE0": -0.26, "HISS": -0.36}, {"member": "cell 3, site 106 (In4)", "note": "Its defect led to a lower form of the cell. Its trapped form is shallow in r²SCAN.", "r²SCAN": 0.93, "HSE06": 0.87, "DD-PBE0": 0.6, "HISS": 0.75, "HSE06, relaxed": 0.82}, {"member": "cell 3, site 133 (In4)", "r²SCAN": 0.92, "HSE06": 0.69, "DD-PBE0": 0.42, "HISS": 0.34, "HSE06, relaxed": 0.66}, {"member": "cell 3, site 94 (InW)", "r²SCAN": 0.75, "HSE06": 0.55, "DD-PBE0": 0.27, "HISS": 0.19, "HSE06, relaxed": 0.51}, {"member": "cell 4, site 150 (In4)", "note": "Its defect led to a lower form of the cell.", "r²SCAN": 1.05, "HSE06": 0.81, "DD-PBE0": 0.53, "HISS": 0.44, "HSE06, relaxed": 0.72}, {"member": "cell 4, site 154 (In2W)", "note": "Its trapped form is shallow in r²SCAN.", "r²SCAN": 1.88, "HSE06": 1.72, "DD-PBE0": 1.46, "HISS": 1.47}, {"member": "cell 4, site 77 (InW2)", "note": "Its defect led to a lower form of the cell. Its trapped form is shallow in r²SCAN.", "r²SCAN": 1.74, "HSE06": 1.49, "DD-PBE0": 1.23, "HISS": 1.12, "HSE06, relaxed": 1.45}, {"member": "cell 4, site 98 (In5)", "r²SCAN": -0.01, "HSE06": -0.15, "DD-PBE0": -0.43, "HISS": -0.48}, {"member": "cell 5, site 113 (In3W)", "note": "It traps nothing in r²SCAN."}, {"member": "cell 5, site 79 (In3)", "note": "Its trapped form is shallow in r²SCAN.", "r²SCAN": 0.05, "HSE06": -0.13, "DD-PBE0": -0.4, "HISS": -0.49}, {"member": "cell 5, site 85 (In4)", "note": "Its defect led to a lower form of the cell.", "r²SCAN": 0.55, "HSE06": 0.44, "DD-PBE0": 0.16, "HISS": 0.19}, {"member": "cell 5, site 91 (In4)", "note": "In r²SCAN its lowest trapped form lost its electrons when relaxed further."}, {"member": "cell 6, site 119 (In2W)", "note": "It traps nothing in r²SCAN."}, {"member": "cell 6, site 130 (In3)", "note": "Its trapped form is shallow in r²SCAN.", "r²SCAN": 0.59, "HSE06": 0.49, "DD-PBE0": 0.21, "HISS": 0.24, "HSE06, relaxed": 0.43}, {"member": "cell 6, site 139 (In3)", "r²SCAN": 1.27, "HSE06": 1.05, "DD-PBE0": 0.78, "HISS": 0.71}, {"member": "cell 6, site 95 (In4)", "r²SCAN": 0.23, "HSE06": 0.12, "DD-PBE0": -0.15, "HISS": -0.13, "HSE06, relaxed": 0.07}], "agreement": {"margin": 0.05, "all methods": {"on_each_member's_sign": {"agree": 12, "disagree": 3, "too_close_to_tell": 3}, "on_each_pair's_order": {"agree": 136, "disagree": 3, "too_close_to_tell": 14}}, "HSE06 against r²SCAN": {"on_each_member's_sign": {"agree": 14, "disagree": 0, "too_close_to_tell": 4}, "on_each_pair's_order": {"agree": 140, "disagree": 1, "too_close_to_tell": 12}, "mean_difference": -0.164, "mean_absolute_difference_as_percent_of_the_mean_size": 20.8, "mean_absolute_difference_in_changes_between_members_as_percent_of_their_mean_size": 9.3}, "DD-PBE0 against r²SCAN": {"on_each_member's_sign": {"agree": 12, "disagree": 3, "too_close_to_tell": 3}, "on_each_pair's_order": {"agree": 140, "disagree": 1, "too_close_to_tell": 12}, "mean_difference": -0.436, "mean_absolute_difference_as_percent_of_the_mean_size": 55.2, "mean_absolute_difference_in_changes_between_members_as_percent_of_their_mean_size": 9.0}, "HISS against r²SCAN": {"on_each_member's_sign": {"agree": 12, "disagree": 3, "too_close_to_tell": 3}, "on_each_pair's_order": {"agree": 136, "disagree": 3, "too_close_to_tell": 14}, "mean_difference": -0.467, "mean_absolute_difference_as_percent_of_the_mean_size": 59.1, "mean_absolute_difference_in_changes_between_members_as_percent_of_their_mean_size": 19.7}, "HSE06, relaxed against r²SCAN": {"on_each_member's_sign": {"agree": 11, "disagree": 1}, "on_each_pair's_order": {"agree": 56, "disagree": 1, "too_close_to_tell": 9}, "mean_difference": -0.205, "mean_absolute_difference_as_percent_of_the_mean_size": 24.0, "mean_absolute_difference_in_changes_between_members_as_percent_of_their_mean_size": 13.2}}}, {"quantity": "the level (+2/0) from the conduction edge once each charge has made the most downhill of its lowest few hops, if any, in eV", "methods_and_checks": ["Plane-wave PAW DFT, in periodic amorphous cells of 52 to 72 metal atoms that a learned potential quenched and r²SCAN relaxed. r²SCAN found the structures, and the hybrids are single points there. DD-PBE0 has 1/ε∞ of exact exchange, and HISS is a double range-separated hybrid. \"HSE06, relaxed\" is no single point, but has each structure converged again in HSE06. At each charge DFT relaxed starting structures about the site, and for a full shell that stayed there a learned potential proposed more. The lowest form at the site was taken, which needn't be the lowest in the cell. Where hops were searched, it then settled, step by step, into any lower minimum that it reaches with its electrons kept, either over less than 0.2 eV or, if that minimum is no hop away, by a way no higher than its lowest hop. Values are for the settled form unless they say otherwise. No search was made for single electrons on one or two W ions, which r²SCAN may not hold. A vacancy lies at that O site of the perfect film which is left over when all O are matched to those by the least movement, so it can move while trapped electrons stay on some of the same metals. An ionised one often settles at another site, and its main level then includes that move. Annealing, which wasn't done, would let an ionised one find lower sites and the glass close up further about it, and so raise its levels. Where no other start held two electrons, some moved metals or an O by 1 to 3 Å to make room for them, and how fast such a form arises is unknown. A formation energy has the Fermi level at the conduction edge, counts O from ½O₂ and H from ½H₂ at rest, and has Kumagai and Oba's correction for a charge's images. A level (q/q′) is the Fermi level at which those charges tie. Levels are counted from the same method's conduction edge in the perfect cell, with its atoms at rest, so a negative one is in the gap and a positive one in the band. A site that has no such form, as one that traps nothing, has no value. A random sample of defects was repeated, across some tens of amorphous oxides of In or Sn with various other cations. From each method's conduction edge, 136 levels lay on average 0.53 eV higher in r²SCAN than in the RPA with G₀W₀'s edge, and 0.38 higher in HSE06 (20 and 14% of G₀W₀'s gap). DD-PBE0's and HISS's differed from the RPA's by 2 and 4% of it (root mean squares), though their gaps are 19 and 23% wider. None of those was a one-electron level, or that of a hydroxyl's own search. Shallow forms may ionise in a larger cell. Nothing that this method gives for defects in this film has been checked against measurements. Against six measured amorphous oxides with Sn or Mg, HSE06's gaps were on average 31% too narrow, and HISS's and DD-PBE0's 12 and 15% off (root mean squares). What follows is of the same method in oxides of In, Ga and Zn alone. We found no measured thermodynamic level or formation energy of this defect in an amorphous film, so those and their trends with composition are unchecked. In crystalline ZnO, each method makes the vacancy deep, with no stable +1 charge, as is observed. Its filled level's depth there was 32% (1.0 eV) less than its absorption peak's energy in HSE06, which misses our bar of 0.8 eV, and 9 to 11% less in DD-PBE0 and HISS. With no bar set, 53 neutral vacancies' filled levels in amorphous InGaZnO₄ were compared with the mean optical depths of states in two sorts of transistor, which were put down to vacancies only by comparison with DFT. On average HSE06's were 17 and 31% too shallow, DD-PBE0's 36 and 13% too deep, and HISS's within 15%. HSE06's gap of amorphous InGaZnO₄ is 21% under measured ones, and DD-PBE0's and HISS's are 8 to 9% over."], "members": [{"member": "cell 1, site 107 (W3)", "note": "Its trapped form is shallow in r²SCAN.", "r²SCAN": 1.71, "HSE06": 1.54, "DD-PBE0": 1.27, "HISS": 1.23, "HSE06, relaxed": 1.55}, {"member": "cell 1, site 68 (In4)", "r²SCAN": 0.92, "HSE06": 0.74, "DD-PBE0": 0.48, "HISS": 0.44, "HSE06, relaxed": 0.72}, {"member": "cell 1, site 95 (In4)", "r²SCAN": 0.44, "HSE06": 0.3, "DD-PBE0": 0.02, "HISS": 0.01, "HSE06, relaxed": 0.29}, {"member": "cell 2, site 102 (In4)", "note": "Its trapped form is shallow in r²SCAN.", "r²SCAN": 0.89, "HSE06": 0.78, "DD-PBE0": 0.51, "HISS": 0.55, "HSE06, relaxed": 0.7}, {"member": "cell 2, site 141 (In3)", "r²SCAN": 0.48, "HSE06": 0.38, "DD-PBE0": 0.1, "HISS": 0.11, "HSE06, relaxed": 0.34}, {"member": "cell 3, site 100 (In3)", "r²SCAN": 0.78, "HSE06": 0.65, "DD-PBE0": 0.37, "HISS": 0.36, "HSE06, relaxed": 0.61}, {"member": "cell 3, site 106 (In4)", "note": "Its defect led to a lower form of the cell. Its trapped form is shallow in r²SCAN.", "r²SCAN": 0.93, "HSE06": 0.87, "DD-PBE0": 0.6, "HISS": 0.75, "HSE06, relaxed": 0.82}, {"member": "cell 3, site 133 (In4)", "r²SCAN": 0.53, "HSE06": 0.34, "DD-PBE0": 0.07, "HISS": 0.01, "HSE06, relaxed": 0.3}, {"member": "cell 3, site 94 (InW)", "r²SCAN": 0.93, "HSE06": 0.75, "DD-PBE0": 0.48, "HISS": 0.38, "HSE06, relaxed": 0.73}, {"member": "cell 4, site 150 (In4)", "note": "Its defect led to a lower form of the cell.", "r²SCAN": 1.22, "HSE06": 1.0, "DD-PBE0": 0.73, "HISS": 0.64, "HSE06, relaxed": 0.93}, {"member": "cell 4, site 154 (In2W)", "note": "Its trapped form is shallow in r²SCAN.", "r²SCAN": 1.88, "HSE06": 1.72, "DD-PBE0": 1.46, "HISS": 1.47}, {"member": "cell 4, site 77 (InW2)", "note": "Its defect led to a lower form of the cell. Its trapped form is shallow in r²SCAN.", "r²SCAN": 1.74, "HSE06": 1.49, "DD-PBE0": 1.23, "HISS": 1.12, "HSE06, relaxed": 1.45}, {"member": "cell 4, site 98 (In5)", "r²SCAN": -0.01, "HSE06": -0.15, "DD-PBE0": -0.43, "HISS": -0.48}, {"member": "cell 5, site 79 (In3)", "note": "Its trapped form is shallow in r²SCAN.", "r²SCAN": 0.38, "HSE06": 0.27, "DD-PBE0": -0.01, "HISS": 0.01}, {"member": "cell 5, site 85 (In4)", "note": "Its defect led to a lower form of the cell.", "r²SCAN": 0.67, "HSE06": 0.55, "DD-PBE0": 0.26, "HISS": 0.28}, {"member": "cell 6, site 130 (In3)", "note": "Its trapped form is shallow in r²SCAN.", "r²SCAN": 0.96, "HSE06": 0.84, "DD-PBE0": 0.57, "HISS": 0.6, "HSE06, relaxed": 0.79}, {"member": "cell 6, site 139 (In3)", "r²SCAN": 1.31, "HSE06": 1.03, "DD-PBE0": 0.77, "HISS": 0.64}, {"member": "cell 6, site 95 (In4)", "r²SCAN": 0.72, "HSE06": 0.57, "DD-PBE0": 0.3, "HISS": 0.29}], "agreement": {"margin": 0.05, "all methods": {"on_each_member's_sign": {"agree": 14, "disagree": 0, "too_close_to_tell": 4}, "on_each_pair's_order": {"agree": 130, "disagree": 2, "too_close_to_tell": 21}}, "HSE06 against r²SCAN": {"on_each_member's_sign": {"agree": 17, "disagree": 0, "too_close_to_tell": 1}, "on_each_pair's_order": {"agree": 137, "disagree": 0, "too_close_to_tell": 16}, "mean_difference": -0.156, "mean_absolute_difference_as_percent_of_the_mean_size": 17.0, "mean_absolute_difference_in_changes_between_members_as_percent_of_their_mean_size": 10.8}, "DD-PBE0 against r²SCAN": {"on_each_member's_sign": {"agree": 15, "disagree": 0, "too_close_to_tell": 3}, "on_each_pair's_order": {"agree": 137, "disagree": 0, "too_close_to_tell": 16}, "mean_difference": -0.428, "mean_absolute_difference_as_percent_of_the_mean_size": 46.7, "mean_absolute_difference_in_changes_between_members_as_percent_of_their_mean_size": 9.8}, "HISS against r²SCAN": {"on_each_member's_sign": {"agree": 14, "disagree": 0, "too_close_to_tell": 4}, "on_each_pair's_order": {"agree": 130, "disagree": 2, "too_close_to_tell": 21}, "mean_difference": -0.448, "mean_absolute_difference_as_percent_of_the_mean_size": 48.9, "mean_absolute_difference_in_changes_between_members_as_percent_of_their_mean_size": 22.6}, "HSE06, relaxed against r²SCAN": {"on_each_member's_sign": {"agree": 12, "disagree": 0}, "on_each_pair's_order": {"agree": 53, "disagree": 0, "too_close_to_tell": 13}, "mean_difference": -0.192, "mean_absolute_difference_as_percent_of_the_mean_size": 19.9, "mean_absolute_difference_in_changes_between_members_as_percent_of_their_mean_size": 13.4}}}, {"quantity": "the formation energy at charge +2, in eV", "methods_and_checks": ["Plane-wave PAW DFT, in periodic amorphous cells of 52 to 72 metal atoms that a learned potential quenched and r²SCAN relaxed. r²SCAN found the structures, and the hybrids are single points there. DD-PBE0 has 1/ε∞ of exact exchange, and HISS is a double range-separated hybrid. \"HSE06, relaxed\" is no single point, but has each structure converged again in HSE06. At each charge DFT relaxed starting structures about the site, and for a full shell that stayed there a learned potential proposed more. The lowest form at the site was taken, which needn't be the lowest in the cell. Where hops were searched, it then settled, step by step, into any lower minimum that it reaches with its electrons kept, either over less than 0.2 eV or, if that minimum is no hop away, by a way no higher than its lowest hop. Values are for the settled form unless they say otherwise. No search was made for single electrons on one or two W ions, which r²SCAN may not hold. A vacancy lies at that O site of the perfect film which is left over when all O are matched to those by the least movement, so it can move while trapped electrons stay on some of the same metals. An ionised one often settles at another site, and its main level then includes that move. Annealing, which wasn't done, would let an ionised one find lower sites and the glass close up further about it, and so raise its levels. Where no other start held two electrons, some moved metals or an O by 1 to 3 Å to make room for them, and how fast such a form arises is unknown. A formation energy has the Fermi level at the conduction edge, counts O from ½O₂ and H from ½H₂ at rest, and has Kumagai and Oba's correction for a charge's images. A level (q/q′) is the Fermi level at which those charges tie. Levels are counted from the same method's conduction edge in the perfect cell, with its atoms at rest, so a negative one is in the gap and a positive one in the band. A site that has no such form, as one that traps nothing, has no value. A random sample of defects was repeated, across some tens of amorphous oxides of In or Sn with various other cations. From each method's conduction edge, 136 levels lay on average 0.53 eV higher in r²SCAN than in the RPA with G₀W₀'s edge, and 0.38 higher in HSE06 (20 and 14% of G₀W₀'s gap). DD-PBE0's and HISS's differed from the RPA's by 2 and 4% of it (root mean squares), though their gaps are 19 and 23% wider. None of those was a one-electron level, or that of a hydroxyl's own search. Shallow forms may ionise in a larger cell. Nothing that this method gives for defects in this film has been checked against measurements. Against six measured amorphous oxides with Sn or Mg, HSE06's gaps were on average 31% too narrow, and HISS's and DD-PBE0's 12 and 15% off (root mean squares). What follows is of the same method in oxides of In, Ga and Zn alone. We found no measured thermodynamic level or formation energy of this defect in an amorphous film, so those and their trends with composition are unchecked. In crystalline ZnO, each method makes the vacancy deep, with no stable +1 charge, as is observed. Its filled level's depth there was 32% (1.0 eV) less than its absorption peak's energy in HSE06, which misses our bar of 0.8 eV, and 9 to 11% less in DD-PBE0 and HISS. With no bar set, 53 neutral vacancies' filled levels in amorphous InGaZnO₄ were compared with the mean optical depths of states in two sorts of transistor, which were put down to vacancies only by comparison with DFT. On average HSE06's were 17 and 31% too shallow, DD-PBE0's 36 and 13% too deep, and HISS's within 15%. HSE06's gap of amorphous InGaZnO₄ is 21% under measured ones, and DD-PBE0's and HISS's are 8 to 9% over."], "members": [{"member": "cell 1, site 107 (W3)", "note": "Its own metals are InW.", "r²SCAN": 1.4, "HSE06": 1.41, "DD-PBE0": 1.97, "HISS": 2.43, "HSE06, relaxed": 1.38}, {"member": "cell 1, site 68 (In4)", "r²SCAN": 1.6, "HSE06": 1.75, "DD-PBE0": 2.3, "HISS": 2.92, "HSE06, relaxed": 1.78}, {"member": "cell 1, site 88 (In3)", "r²SCAN": 2.12, "HSE06": 2.07, "DD-PBE0": 2.64, "HISS": 3.05, "HSE06, relaxed": 2.09}, {"member": "cell 1, site 95 (In4)", "r²SCAN": 2.91, "HSE06": 2.78, "DD-PBE0": 3.35, "HISS": 3.68, "HSE06, relaxed": 2.83}, {"member": "cell 2, site 102 (In4)", "r²SCAN": 1.59, "HSE06": 1.56, "DD-PBE0": 2.13, "HISS": 2.57, "HSE06, relaxed": 1.68}, {"member": "cell 2, site 125 (In4)", "r²SCAN": 2.58, "HSE06": 2.68, "DD-PBE0": 3.23, "HISS": 3.85, "HSE06, relaxed": 2.79}, {"member": "cell 2, site 130 (In4)", "r²SCAN": 1.47, "HSE06": 1.51, "DD-PBE0": 2.07, "HISS": 2.59, "HSE06, relaxed": 1.6}, {"member": "cell 2, site 141 (In3)", "r²SCAN": 2.86, "HSE06": 2.94, "DD-PBE0": 3.49, "HISS": 4.05, "HSE06, relaxed": 3.0}, {"member": "cell 3, site 100 (In3)", "r²SCAN": 2.82, "HSE06": 3.02, "DD-PBE0": 3.56, "HISS": 4.19}, {"member": "cell 3, site 106 (In4)", "note": "Its defect led to a lower form of the cell.", "r²SCAN": 1.76, "HSE06": 1.74, "DD-PBE0": 2.3, "HISS": 2.65, "HSE06, relaxed": 1.8}, {"member": "cell 3, site 133 (In4)", "r²SCAN": 2.11, "HSE06": 2.25, "DD-PBE0": 2.8, "HISS": 3.37, "HSE06, relaxed": 2.32}, {"member": "cell 3, site 94 (InW)", "r²SCAN": 2.2, "HSE06": 2.28, "DD-PBE0": 2.83, "HISS": 3.29, "HSE06, relaxed": 2.37}, {"member": "cell 4, site 150 (In4)", "note": "Its defect led to a lower form of the cell.", "r²SCAN": 1.6, "HSE06": 1.73, "DD-PBE0": 2.29, "HISS": 2.79, "HSE06, relaxed": 1.87}, {"member": "cell 4, site 154 (In2W)", "note": "Its own metals are InW.", "r²SCAN": 1.87, "HSE06": 1.98, "DD-PBE0": 2.53, "HISS": 3.16, "HSE06, relaxed": 2.03}, {"member": "cell 4, site 77 (InW2)", "note": "Its own metals are In3W. Its defect led to a lower form of the cell.", "r²SCAN": 1.53, "HSE06": 1.77, "DD-PBE0": 2.31, "HISS": 2.96, "HSE06, relaxed": 1.87}, {"member": "cell 4, site 98 (In5)", "r²SCAN": 2.42, "HSE06": 2.45, "DD-PBE0": 3.0, "HISS": 3.54, "HSE06, relaxed": 2.46}, {"member": "cell 5, site 113 (In3W)", "note": "Its own metals are In3.", "r²SCAN": 1.3, "HSE06": 1.2, "DD-PBE0": 1.76, "HISS": 2.12, "HSE06, relaxed": 1.16}, {"member": "cell 5, site 79 (In3)", "r²SCAN": 2.34, "HSE06": 2.57, "DD-PBE0": 3.11, "HISS": 3.89, "HSE06, relaxed": 2.62}, {"member": "cell 5, site 85 (In4)", "note": "Its own metals are In3. Its defect led to a lower form of the cell.", "r²SCAN": 1.9, "HSE06": 1.98, "DD-PBE0": 2.54, "HISS": 3.05, "HSE06, relaxed": 1.99}, {"member": "cell 5, site 91 (In4)", "note": "Its own metals are In3.", "r²SCAN": 1.29, "HSE06": 1.2, "DD-PBE0": 1.76, "HISS": 2.12, "HSE06, relaxed": 1.15}, {"member": "cell 6, site 119 (In2W)", "note": "Its own metals are In4.", "r²SCAN": 1.86, "HSE06": 1.79, "DD-PBE0": 2.36, "HISS": 2.71, "HSE06, relaxed": 1.94}, {"member": "cell 6, site 130 (In3)", "r²SCAN": 2.11, "HSE06": 2.03, "DD-PBE0": 2.61, "HISS": 3.01, "HSE06, relaxed": 2.19}, {"member": "cell 6, site 139 (In3)", "note": "Its own metals are In4.", "r²SCAN": 1.54, "HSE06": 1.53, "DD-PBE0": 2.1, "HISS": 2.54}, {"member": "cell 6, site 95 (In4)", "r²SCAN": 2.43, "HSE06": 2.46, "DD-PBE0": 3.03, "HISS": 3.5, "HSE06, relaxed": 2.58}], "agreement": {"margin": 0.05, "all methods": {"on_each_member's_sign": {"agree": 24, "disagree": 0}, "on_each_pair's_order": {"agree": 237, "disagree": 18, "too_close_to_tell": 21}}, "HSE06 against r²SCAN": {"on_each_member's_sign": {"agree": 24, "disagree": 0}, "on_each_pair's_order": {"agree": 244, "disagree": 4, "too_close_to_tell": 28}, "mean_difference": 0.0446, "mean_absolute_difference_as_percent_of_the_mean_size": 4.7, "mean_absolute_difference_in_changes_between_members_as_percent_of_their_mean_size": 21.2}, "DD-PBE0 against r²SCAN": {"on_each_member's_sign": {"agree": 24, "disagree": 0}, "on_each_pair's_order": {"agree": 249, "disagree": 4, "too_close_to_tell": 23}, "mean_difference": 0.602, "mean_absolute_difference_as_percent_of_the_mean_size": 30.4, "mean_absolute_difference_in_changes_between_members_as_percent_of_their_mean_size": 19.4}, "HISS against r²SCAN": {"on_each_member's_sign": {"agree": 24, "disagree": 0}, "on_each_pair's_order": {"agree": 238, "disagree": 16, "too_close_to_tell": 22}, "mean_difference": 1.1, "mean_absolute_difference_as_percent_of_the_mean_size": 55.5, "mean_absolute_difference_in_changes_between_members_as_percent_of_their_mean_size": 42.0}, "HSE06, relaxed against r²SCAN": {"on_each_member's_sign": {"agree": 22, "disagree": 0}, "on_each_pair's_order": {"agree": 209, "disagree": 5, "too_close_to_tell": 17}, "mean_difference": 0.102, "mean_absolute_difference_as_percent_of_the_mean_size": 7.1, "mean_absolute_difference_in_changes_between_members_as_percent_of_their_mean_size": 26.6}}}, {"quantity": "the formation energy at charge 0, in eV", "methods_and_checks": ["Plane-wave PAW DFT, in periodic amorphous cells of 52 to 72 metal atoms that a learned potential quenched and r²SCAN relaxed. r²SCAN found the structures, and the hybrids are single points there. DD-PBE0 has 1/ε∞ of exact exchange, and HISS is a double range-separated hybrid. \"HSE06, relaxed\" is no single point, but has each structure converged again in HSE06. At each charge DFT relaxed starting structures about the site, and for a full shell that stayed there a learned potential proposed more. The lowest form at the site was taken, which needn't be the lowest in the cell. Where hops were searched, it then settled, step by step, into any lower minimum that it reaches with its electrons kept, either over less than 0.2 eV or, if that minimum is no hop away, by a way no higher than its lowest hop. Values are for the settled form unless they say otherwise. No search was made for single electrons on one or two W ions, which r²SCAN may not hold. A vacancy lies at that O site of the perfect film which is left over when all O are matched to those by the least movement, so it can move while trapped electrons stay on some of the same metals. An ionised one often settles at another site, and its main level then includes that move. Annealing, which wasn't done, would let an ionised one find lower sites and the glass close up further about it, and so raise its levels. Where no other start held two electrons, some moved metals or an O by 1 to 3 Å to make room for them, and how fast such a form arises is unknown. A formation energy has the Fermi level at the conduction edge, counts O from ½O₂ and H from ½H₂ at rest, and has Kumagai and Oba's correction for a charge's images. A level (q/q′) is the Fermi level at which those charges tie. Levels are counted from the same method's conduction edge in the perfect cell, with its atoms at rest, so a negative one is in the gap and a positive one in the band. A site that has no such form, as one that traps nothing, has no value. A random sample of defects was repeated, across some tens of amorphous oxides of In or Sn with various other cations. From each method's conduction edge, 136 levels lay on average 0.53 eV higher in r²SCAN than in the RPA with G₀W₀'s edge, and 0.38 higher in HSE06 (20 and 14% of G₀W₀'s gap). DD-PBE0's and HISS's differed from the RPA's by 2 and 4% of it (root mean squares), though their gaps are 19 and 23% wider. None of those was a one-electron level, or that of a hydroxyl's own search. Shallow forms may ionise in a larger cell. Nothing that this method gives for defects in this film has been checked against measurements. Against six measured amorphous oxides with Sn or Mg, HSE06's gaps were on average 31% too narrow, and HISS's and DD-PBE0's 12 and 15% off (root mean squares). What follows is of the same method in oxides of In, Ga and Zn alone. We found no measured thermodynamic level or formation energy of this defect in an amorphous film, so those and their trends with composition are unchecked. In crystalline ZnO, each method makes the vacancy deep, with no stable +1 charge, as is observed. Its filled level's depth there was 32% (1.0 eV) less than its absorption peak's energy in HSE06, which misses our bar of 0.8 eV, and 9 to 11% less in DD-PBE0 and HISS. With no bar set, 53 neutral vacancies' filled levels in amorphous InGaZnO₄ were compared with the mean optical depths of states in two sorts of transistor, which were put down to vacancies only by comparison with DFT. On average HSE06's were 17 and 31% too shallow, DD-PBE0's 36 and 13% too deep, and HISS's within 15%. HSE06's gap of amorphous InGaZnO₄ is 21% under measured ones, and DD-PBE0's and HISS's are 8 to 9% over."], "members": [{"member": "cell 1, site 107 (W3)", "note": "Its trapped form is shallow in r²SCAN.", "r²SCAN": 4.82, "HSE06": 4.5, "DD-PBE0": 4.51, "HISS": 4.88, "HSE06, relaxed": 4.48}, {"member": "cell 1, site 68 (In4)", "r²SCAN": 3.52, "HSE06": 3.3, "DD-PBE0": 3.3, "HISS": 3.81, "HSE06, relaxed": 3.26}, {"member": "cell 1, site 95 (In4)", "r²SCAN": 3.62, "HSE06": 3.26, "DD-PBE0": 3.27, "HISS": 3.64, "HSE06, relaxed": 3.26}, {"member": "cell 2, site 102 (In4)", "note": "Its trapped form is shallow in r²SCAN.", "r²SCAN": 3.38, "HSE06": 3.11, "DD-PBE0": 3.14, "HISS": 3.68, "HSE06, relaxed": 3.08}, {"member": "cell 2, site 141 (In3)", "r²SCAN": 3.11, "HSE06": 2.85, "DD-PBE0": 2.85, "HISS": 3.26, "HSE06, relaxed": 2.86}, {"member": "cell 3, site 100 (In3)", "r²SCAN": 3.2, "HSE06": 3.04, "DD-PBE0": 3.04, "HISS": 3.48, "HSE06, relaxed": 3.04}, {"member": "cell 3, site 106 (In4)", "note": "Its defect led to a lower form of the cell. Its trapped form is shallow in r²SCAN.", "r²SCAN": 3.63, "HSE06": 3.48, "DD-PBE0": 3.5, "HISS": 4.16, "HSE06, relaxed": 3.43}, {"member": "cell 3, site 133 (In4)", "r²SCAN": 3.94, "HSE06": 3.64, "DD-PBE0": 3.65, "HISS": 4.04, "HSE06, relaxed": 3.63}, {"member": "cell 3, site 94 (InW)", "note": "Its own metals are In2W.", "r²SCAN": 3.69, "HSE06": 3.38, "DD-PBE0": 3.38, "HISS": 3.68, "HSE06, relaxed": 3.39}, {"member": "cell 4, site 150 (In4)", "note": "Its defect led to a lower form of the cell.", "r²SCAN": 3.71, "HSE06": 3.34, "DD-PBE0": 3.36, "HISS": 3.66, "HSE06, relaxed": 3.31}, {"member": "cell 4, site 154 (In2W)", "note": "Its trapped form is shallow in r²SCAN.", "r²SCAN": 5.64, "HSE06": 5.42, "DD-PBE0": 5.45, "HISS": 6.1}, {"member": "cell 4, site 77 (InW2)", "note": "Its own metals are In2W. Its defect led to a lower form of the cell. Its trapped form is shallow in r²SCAN.", "r²SCAN": 5.0, "HSE06": 4.74, "DD-PBE0": 4.76, "HISS": 5.21, "HSE06, relaxed": 4.77}, {"member": "cell 4, site 98 (In5)", "note": "Its own metals are In4.", "r²SCAN": 2.39, "HSE06": 2.15, "DD-PBE0": 2.14, "HISS": 2.59}, {"member": "cell 5, site 79 (In3)", "note": "Its trapped form is shallow in r²SCAN.", "r²SCAN": 2.44, "HSE06": 2.3, "DD-PBE0": 2.3, "HISS": 2.91}, {"member": "cell 5, site 85 (In4)", "note": "Its defect led to a lower form of the cell.", "r²SCAN": 3.01, "HSE06": 2.86, "DD-PBE0": 2.85, "HISS": 3.43}, {"member": "cell 6, site 130 (In3)", "note": "Its trapped form is shallow in r²SCAN.", "r²SCAN": 3.29, "HSE06": 3.01, "DD-PBE0": 3.04, "HISS": 3.48, "HSE06, relaxed": 3.05}, {"member": "cell 6, site 139 (In3)", "r²SCAN": 4.08, "HSE06": 3.63, "DD-PBE0": 3.66, "HISS": 3.95, "HSE06, relaxed": 3.67}, {"member": "cell 6, site 95 (In4)", "r²SCAN": 2.9, "HSE06": 2.71, "DD-PBE0": 2.72, "HISS": 3.24, "HSE06, relaxed": 2.73}], "agreement": {"margin": 0.05, "all methods": {"on_each_member's_sign": {"agree": 18, "disagree": 0}, "on_each_pair's_order": {"agree": 130, "disagree": 9, "too_close_to_tell": 14}}, "HSE06 against r²SCAN": {"on_each_member's_sign": {"agree": 18, "disagree": 0}, "on_each_pair's_order": {"agree": 143, "disagree": 2, "too_close_to_tell": 8}, "mean_difference": -0.258, "mean_absolute_difference_as_percent_of_the_mean_size": 7.1, "mean_absolute_difference_in_changes_between_members_as_percent_of_their_mean_size": 10.5}, "DD-PBE0 against r²SCAN": {"on_each_member's_sign": {"agree": 18, "disagree": 0}, "on_each_pair's_order": {"agree": 144, "disagree": 2, "too_close_to_tell": 7}, "mean_difference": -0.247, "mean_absolute_difference_as_percent_of_the_mean_size": 6.8, "mean_absolute_difference_in_changes_between_members_as_percent_of_their_mean_size": 9.9}, "HISS against r²SCAN": {"on_each_member's_sign": {"agree": 18, "disagree": 0}, "on_each_pair's_order": {"agree": 132, "disagree": 9, "too_close_to_tell": 12}, "mean_difference": 0.213, "mean_absolute_difference_as_percent_of_the_mean_size": 6.4, "mean_absolute_difference_in_changes_between_members_as_percent_of_their_mean_size": 23.9}, "HSE06, relaxed against r²SCAN": {"on_each_member's_sign": {"agree": 14, "disagree": 0}, "on_each_pair's_order": {"agree": 80, "disagree": 1, "too_close_to_tell": 10}, "mean_difference": -0.281, "mean_absolute_difference_as_percent_of_the_mean_size": 7.6, "mean_absolute_difference_in_changes_between_members_as_percent_of_their_mean_size": 14.0}}}, {"quantity": "the barrier of the lowest hop found at charge +2 (the vacancy moves), in eV", "methods_and_checks": ["Plane-wave PAW DFT, in periodic amorphous cells of 52 to 72 metal atoms that a learned potential quenched and r²SCAN relaxed. r²SCAN found the structures, and the hybrids are single points there. DD-PBE0 has 1/ε∞ of exact exchange, and HISS is a double range-separated hybrid. \"HSE06, relaxed\" is no single point, but has each structure converged again in HSE06. At each charge DFT relaxed starting structures about the site, and for a full shell that stayed there a learned potential proposed more. The lowest form at the site was taken, which needn't be the lowest in the cell. Where hops were searched, it then settled, step by step, into any lower minimum that it reaches with its electrons kept, either over less than 0.2 eV or, if that minimum is no hop away, by a way no higher than its lowest hop. Values are for the settled form unless they say otherwise. No search was made for single electrons on one or two W ions, which r²SCAN may not hold. A vacancy lies at that O site of the perfect film which is left over when all O are matched to those by the least movement, so it can move while trapped electrons stay on some of the same metals. An ionised one often settles at another site, and its main level then includes that move. Annealing, which wasn't done, would let an ionised one find lower sites and the glass close up further about it, and so raise its levels. Where no other start held two electrons, some moved metals or an O by 1 to 3 Å to make room for them, and how fast such a form arises is unknown. A hop moves an O or H by over 1.5 Å to another site, or changes what an H is bonded to. It keeps any trapped electrons at every minimum and saddle on its way, and in r²SCAN has a barrier back of at least 0.15 eV. Its barrier is r²SCAN's highest saddle over the start, with no zero-point energy or correction for images. Where it has several, those within 0.1 eV of that one were tested too, and some lower ones, as where its prefactor is large. Its rate adds the waiting time over any of them that lengthens the wait by a quarter or more in some method. An untested one may still be the slowest. A rate is along that one way, and counts no time in any minimum but the start. A hop's end may fall further. A single hop may be undone, so these aren't the activation energies of diffusion. A hop is a site's lowest of its sort in r²SCAN, even where the defect would sooner ionise. A site has no value where none of that sort was converged, and may have none where its search suggests a lower one, so those that have one needn't be typical. Nor has it one in a method in which the hop is shallow, with a filled level at its start or a counted saddle over the conduction edge or within 0.3 eV of it. A random sample of defects was repeated, across some tens of amorphous oxides of In or Sn with various other cations. Against the RPA at the same structures, 227 barriers differed by 14% of their mean in r²SCAN, 8% in HSE06, 7% in DD-PBE0 and 18% in HISS (root mean squares). On average r²SCAN's were 7% lower, and HISS's 7% higher. The following tests are of the same methods in amorphous In–Ga–Zn oxides, and not in this film. Converged again in cells eight times as large, in r²SCAN at the lower cutoff, 61 barriers moved by 0.10 eV (root mean square; 12% of their mean), and most where the defect rearranges the film widely. Nine more had saddles whose filled level lay over r²SCAN's conduction edge or within 0.3 eV of it, and at least four of those ionised. Even with their electrons kept at the defect, the nine fell by 25% on average (17% in HSE06 at those structures), and two by over 75%. Nothing that this method gives for defects in this film has been checked against measurements. Against six measured amorphous oxides with Sn or Mg, HSE06's gaps were on average 31% too narrow, and HISS's and DD-PBE0's 12 and 15% off (root mean squares). What follows is of the same method in oxides of In, Ga and Zn alone. We found no measured barrier or rate that is known to be this defect's, so these values are unchecked. Models of films' anneals and transistors' drift that were built on like calculations have missed their tests against measurements."], "members": [{"member": "cell 1, site 107 (W3)", "note": "Its own metals are InW.", "r²SCAN": 1.23, "HSE06": 1.06, "DD-PBE0": 1.07, "HISS": 0.9, "HSE06, relaxed": 1.13}, {"member": "cell 1, site 68 (In4)", "r²SCAN": 0.33, "HSE06": 0.19, "DD-PBE0": 0.2, "HISS": 0.04, "HSE06, relaxed": 0.22}, {"member": "cell 1, site 88 (In3)", "r²SCAN": 0.22, "HSE06": 0.28, "DD-PBE0": 0.28, "HISS": 0.37, "HSE06, relaxed": 0.3}, {"member": "cell 2, site 102 (In4)", "r²SCAN": 0.47, "HSE06": 0.53, "DD-PBE0": 0.52, "HISS": 0.51, "HSE06, relaxed": 0.51}, {"member": "cell 2, site 125 (In4)", "r²SCAN": 0.4, "HSE06": 0.41, "DD-PBE0": 0.41, "HISS": 0.38, "HSE06, relaxed": 0.38}, {"member": "cell 2, site 130 (In4)", "r²SCAN": 0.84, "HSE06": 0.97, "DD-PBE0": 0.96, "HISS": 1.09, "HSE06, relaxed": 1.01}, {"member": "cell 2, site 141 (In3)", "r²SCAN": 0.28, "HSE06": 0.31, "DD-PBE0": 0.31, "HISS": 0.43, "HSE06, relaxed": 0.36}, {"member": "cell 3, site 100 (In3)", "r²SCAN": 0.29, "HSE06": 0.3, "DD-PBE0": 0.31, "HISS": 0.33}, {"member": "cell 3, site 106 (In4)", "note": "Its defect led to a lower form of the cell.", "r²SCAN": 0.56, "HSE06": 0.66, "DD-PBE0": 0.65, "HISS": 0.8, "HSE06, relaxed": 0.67}, {"member": "cell 3, site 133 (In4)", "r²SCAN": 0.65, "HSE06": 0.66, "DD-PBE0": 0.65, "HISS": 0.75, "HSE06, relaxed": 0.66}, {"member": "cell 3, site 94 (InW)", "r²SCAN": 0.27, "HSE06": 0.26, "DD-PBE0": 0.27, "HISS": 0.23, "HSE06, relaxed": 0.26}, {"member": "cell 4, site 150 (In4)", "note": "Its defect led to a lower form of the cell.", "r²SCAN": 0.5, "HSE06": 0.49, "DD-PBE0": 0.48, "HISS": 0.59, "HSE06, relaxed": 0.44}, {"member": "cell 4, site 154 (In2W)", "note": "Its own metals are InW.", "r²SCAN": 0.52, "HSE06": 0.56, "DD-PBE0": 0.56, "HISS": 0.5, "HSE06, relaxed": 0.56}, {"member": "cell 4, site 77 (InW2)", "note": "Its own metals are In3W. Its defect led to a lower form of the cell.", "r²SCAN": 0.61, "HSE06": 0.27, "DD-PBE0": 0.3, "HISS": 0.01, "HSE06, relaxed": 0.27}, {"member": "cell 5, site 113 (In3W)", "note": "Its own metals are In3. This hop was found by the search from another site of its cell, which reached the same start.", "r²SCAN": 0.99, "HSE06": 0.82, "DD-PBE0": 0.84, "HISS": 0.7}, {"member": "cell 5, site 79 (In3)", "r²SCAN": 0.35, "HSE06": 0.28, "DD-PBE0": 0.29, "HISS": 0.21, "HSE06, relaxed": 0.29}, {"member": "cell 5, site 85 (In4)", "note": "Its own metals are In3. Its defect led to a lower form of the cell.", "r²SCAN": 0.91, "HSE06": 0.9, "DD-PBE0": 0.9, "HISS": 0.94, "HSE06, relaxed": 0.89}, {"member": "cell 5, site 91 (In4)", "note": "Its own metals are In3.", "r²SCAN": 0.99, "HSE06": 0.82, "DD-PBE0": 0.84, "HISS": 0.7}, {"member": "cell 6, site 119 (In2W)", "note": "Its own metals are In4.", "r²SCAN": 0.55, "HSE06": 0.63, "DD-PBE0": 0.63, "HISS": 0.78}, {"member": "cell 6, site 130 (In3)", "r²SCAN": 0.25, "HSE06": 0.25, "DD-PBE0": 0.25, "HISS": 0.22, "HSE06, relaxed": 0.24}, {"member": "cell 6, site 139 (In3)", "note": "Its own metals are In4.", "r²SCAN": 0.55, "HSE06": 0.55, "DD-PBE0": 0.56, "HISS": 0.56}, {"member": "cell 6, site 95 (In4)", "r²SCAN": 0.6, "HSE06": 0.67, "DD-PBE0": 0.66, "HISS": 0.75, "HSE06, relaxed": 0.67}], "agreement": {"margin": 0.05, "all methods": {"on_each_member's_sign": {"agree": 20, "disagree": 0, "too_close_to_tell": 2}, "on_each_pair's_order": {"agree": 156, "disagree": 30, "too_close_to_tell": 45}}, "HSE06 against r²SCAN": {"on_each_member's_sign": {"agree": 22, "disagree": 0}, "on_each_pair's_order": {"agree": 170, "disagree": 14, "too_close_to_tell": 47}, "mean_difference": -0.0223, "mean_absolute_difference_as_percent_of_the_mean_size": 13.7, "mean_absolute_difference_in_changes_between_members_as_percent_of_their_mean_size": 38.5}, "DD-PBE0 against r²SCAN": {"on_each_member's_sign": {"agree": 22, "disagree": 0}, "on_each_pair's_order": {"agree": 170, "disagree": 13, "too_close_to_tell": 48}, "mean_difference": -0.0191, "mean_absolute_difference_as_percent_of_the_mean_size": 12.6, "mean_absolute_difference_in_changes_between_members_as_percent_of_their_mean_size": 35.4}, "HISS against r²SCAN": {"on_each_member's_sign": {"agree": 20, "disagree": 0, "too_close_to_tell": 2}, "on_each_pair's_order": {"agree": 157, "disagree": 28, "too_close_to_tell": 46}, "mean_difference": -0.0259, "mean_absolute_difference_as_percent_of_the_mean_size": 28.6, "mean_absolute_difference_in_changes_between_members_as_percent_of_their_mean_size": 77.3}, "HSE06, relaxed against r²SCAN": {"on_each_member's_sign": {"agree": 17, "disagree": 0}, "on_each_pair's_order": {"agree": 99, "disagree": 8, "too_close_to_tell": 29}, "mean_difference": -0.00765, "mean_absolute_difference_as_percent_of_the_mean_size": 14.8, "mean_absolute_difference_in_changes_between_members_as_percent_of_their_mean_size": 40.8}}}, {"quantity": "the level (+2/0) from the conduction edge with both charges at the chosen site, before any settling elsewhere, in eV", "methods_and_checks": ["Plane-wave PAW DFT, in periodic amorphous cells of 52 to 72 metal atoms that a learned potential quenched and r²SCAN relaxed. r²SCAN found the structures, and the hybrids are single points there. DD-PBE0 has 1/ε∞ of exact exchange, and HISS is a double range-separated hybrid. \"HSE06, relaxed\" is no single point, but has each structure converged again in HSE06. At each charge DFT relaxed starting structures about the site, and for a full shell that stayed there a learned potential proposed more. The lowest form at the site was taken, which needn't be the lowest in the cell. Where hops were searched, it then settled, step by step, into any lower minimum that it reaches with its electrons kept, either over less than 0.2 eV or, if that minimum is no hop away, by a way no higher than its lowest hop. Values are for the settled form unless they say otherwise. No search was made for single electrons on one or two W ions, which r²SCAN may not hold. A vacancy lies at that O site of the perfect film which is left over when all O are matched to those by the least movement, so it can move while trapped electrons stay on some of the same metals. An ionised one often settles at another site, and its main level then includes that move. Annealing, which wasn't done, would let an ionised one find lower sites and the glass close up further about it, and so raise its levels. Where no other start held two electrons, some moved metals or an O by 1 to 3 Å to make room for them, and how fast such a form arises is unknown. A formation energy has the Fermi level at the conduction edge, counts O from ½O₂ and H from ½H₂ at rest, and has Kumagai and Oba's correction for a charge's images. A level (q/q′) is the Fermi level at which those charges tie. Levels are counted from the same method's conduction edge in the perfect cell, with its atoms at rest, so a negative one is in the gap and a positive one in the band. A site that has no such form, as one that traps nothing, has no value. A random sample of defects was repeated, across some tens of amorphous oxides of In or Sn with various other cations. From each method's conduction edge, 136 levels lay on average 0.53 eV higher in r²SCAN than in the RPA with G₀W₀'s edge, and 0.38 higher in HSE06 (20 and 14% of G₀W₀'s gap). DD-PBE0's and HISS's differed from the RPA's by 2 and 4% of it (root mean squares), though their gaps are 19 and 23% wider. None of those was a one-electron level, or that of a hydroxyl's own search. Shallow forms may ionise in a larger cell. Nothing that this method gives for defects in this film has been checked against measurements. Against six measured amorphous oxides with Sn or Mg, HSE06's gaps were on average 31% too narrow, and HISS's and DD-PBE0's 12 and 15% off (root mean squares). What follows is of the same method in oxides of In, Ga and Zn alone. We found no measured thermodynamic level or formation energy of this defect in an amorphous film, so those and their trends with composition are unchecked. In crystalline ZnO, each method makes the vacancy deep, with no stable +1 charge, as is observed. Its filled level's depth there was 32% (1.0 eV) less than its absorption peak's energy in HSE06, which misses our bar of 0.8 eV, and 9 to 11% less in DD-PBE0 and HISS. With no bar set, 53 neutral vacancies' filled levels in amorphous InGaZnO₄ were compared with the mean optical depths of states in two sorts of transistor, which were put down to vacancies only by comparison with DFT. On average HSE06's were 17 and 31% too shallow, DD-PBE0's 36 and 13% too deep, and HISS's within 15%. HSE06's gap of amorphous InGaZnO₄ is 21% under measured ones, and DD-PBE0's and HISS's are 8 to 9% over."], "members": [{"member": "cell 1, site 68 (In4)", "r²SCAN": 0.02, "HSE06": -0.12, "DD-PBE0": -0.4, "HISS": -0.43, "HSE06, relaxed": -0.14}, {"member": "cell 1, site 95 (In4)", "r²SCAN": 0.36, "HSE06": 0.24, "DD-PBE0": -0.04, "HISS": -0.02, "HSE06, relaxed": 0.22}, {"member": "cell 2, site 102 (In4)", "note": "Its trapped form is shallow in r²SCAN.", "r²SCAN": 0.69, "HSE06": 0.57, "DD-PBE0": 0.3, "HISS": 0.36, "HSE06, relaxed": 0.5}, {"member": "cell 2, site 141 (In3)", "r²SCAN": 0.13, "HSE06": -0.05, "DD-PBE0": -0.32, "HISS": -0.4, "HSE06, relaxed": -0.07}, {"member": "cell 3, site 100 (In3)", "r²SCAN": 0.19, "HSE06": 0.01, "DD-PBE0": -0.26, "HISS": -0.36}, {"member": "cell 3, site 106 (In4)", "note": "Its defect led to a lower form of the cell. Its trapped form is shallow in r²SCAN.", "r²SCAN": 0.28, "HSE06": 0.19, "DD-PBE0": -0.07, "HISS": 0.01}, {"member": "cell 3, site 133 (In4)", "r²SCAN": 0.47, "HSE06": 0.25, "DD-PBE0": -0.02, "HISS": -0.13, "HSE06, relaxed": 0.21}, {"member": "cell 3, site 94 (InW)", "r²SCAN": 0.77, "HSE06": 0.59, "DD-PBE0": 0.32, "HISS": 0.3, "HSE06, relaxed": 0.55}, {"member": "cell 4, site 150 (In4)", "note": "Its defect led to a lower form of the cell.", "r²SCAN": 0.55, "HSE06": 0.33, "DD-PBE0": 0.05, "HISS": -0.05, "HSE06, relaxed": 0.26}, {"member": "cell 4, site 98 (In5)", "r²SCAN": 0.15, "HSE06": -0.05, "DD-PBE0": -0.32, "HISS": -0.42, "HSE06, relaxed": -0.09}, {"member": "cell 5, site 79 (In3)", "note": "Its trapped form is shallow in r²SCAN.", "r²SCAN": 0.05, "HSE06": -0.13, "DD-PBE0": -0.4, "HISS": -0.49}, {"member": "cell 6, site 130 (In3)", "note": "Its trapped form is shallow in r²SCAN.", "r²SCAN": 0.59, "HSE06": 0.49, "DD-PBE0": 0.21, "HISS": 0.24, "HSE06, relaxed": 0.43}, {"member": "cell 6, site 139 (In3)", "r²SCAN": 1.0, "HSE06": 0.77, "DD-PBE0": 0.51, "HISS": 0.42, "HSE06, relaxed": 0.74}, {"member": "cell 6, site 95 (In4)", "r²SCAN": 0.23, "HSE06": 0.12, "DD-PBE0": -0.15, "HISS": -0.13, "HSE06, relaxed": 0.07}], "agreement": {"margin": 0.05, "all methods": {"on_each_member's_sign": {"agree": 4, "disagree": 6, "too_close_to_tell": 4}, "on_each_pair's_order": {"agree": 74, "disagree": 4, "too_close_to_tell": 13}}, "HSE06 against r²SCAN": {"on_each_member's_sign": {"agree": 9, "disagree": 0, "too_close_to_tell": 5}, "on_each_pair's_order": {"agree": 82, "disagree": 0, "too_close_to_tell": 9}, "mean_difference": -0.162, "mean_absolute_difference_as_percent_of_the_mean_size": 41.4, "mean_absolute_difference_in_changes_between_members_as_percent_of_their_mean_size": 16.3}, "DD-PBE0 against r²SCAN": {"on_each_member's_sign": {"agree": 4, "disagree": 5, "too_close_to_tell": 5}, "on_each_pair's_order": {"agree": 81, "disagree": 0, "too_close_to_tell": 10}, "mean_difference": -0.434, "mean_absolute_difference_as_percent_of_the_mean_size": 110.8, "mean_absolute_difference_in_changes_between_members_as_percent_of_their_mean_size": 16.1}, "HISS against r²SCAN": {"on_each_member's_sign": {"agree": 4, "disagree": 5, "too_close_to_tell": 5}, "on_each_pair's_order": {"agree": 75, "disagree": 4, "too_close_to_tell": 12}, "mean_difference": -0.47, "mean_absolute_difference_as_percent_of_the_mean_size": 120.1, "mean_absolute_difference_in_changes_between_members_as_percent_of_their_mean_size": 38.2}, "HSE06, relaxed against r²SCAN": {"on_each_member's_sign": {"agree": 8, "disagree": 2, "too_close_to_tell": 1}, "on_each_pair's_order": {"agree": 48, "disagree": 0, "too_close_to_tell": 7}, "mean_difference": -0.207, "mean_absolute_difference_as_percent_of_the_mean_size": 46.0, "mean_absolute_difference_in_changes_between_members_as_percent_of_their_mean_size": 16.4}}}, {"quantity": "the barrier of the lowest hop found at charge 0 (the vacancy moves), in eV", "methods_and_checks": ["Plane-wave PAW DFT, in periodic amorphous cells of 52 to 72 metal atoms that a learned potential quenched and r²SCAN relaxed. r²SCAN found the structures, and the hybrids are single points there. DD-PBE0 has 1/ε∞ of exact exchange, and HISS is a double range-separated hybrid. \"HSE06, relaxed\" is no single point, but has each structure converged again in HSE06. At each charge DFT relaxed starting structures about the site, and for a full shell that stayed there a learned potential proposed more. The lowest form at the site was taken, which needn't be the lowest in the cell. Where hops were searched, it then settled, step by step, into any lower minimum that it reaches with its electrons kept, either over less than 0.2 eV or, if that minimum is no hop away, by a way no higher than its lowest hop. Values are for the settled form unless they say otherwise. No search was made for single electrons on one or two W ions, which r²SCAN may not hold. A vacancy lies at that O site of the perfect film which is left over when all O are matched to those by the least movement, so it can move while trapped electrons stay on some of the same metals. An ionised one often settles at another site, and its main level then includes that move. Annealing, which wasn't done, would let an ionised one find lower sites and the glass close up further about it, and so raise its levels. Where no other start held two electrons, some moved metals or an O by 1 to 3 Å to make room for them, and how fast such a form arises is unknown. A hop moves an O or H by over 1.5 Å to another site, or changes what an H is bonded to. It keeps any trapped electrons at every minimum and saddle on its way, and in r²SCAN has a barrier back of at least 0.15 eV. Its barrier is r²SCAN's highest saddle over the start, with no zero-point energy or correction for images. Where it has several, those within 0.1 eV of that one were tested too, and some lower ones, as where its prefactor is large. Its rate adds the waiting time over any of them that lengthens the wait by a quarter or more in some method. An untested one may still be the slowest. A rate is along that one way, and counts no time in any minimum but the start. A hop's end may fall further. A single hop may be undone, so these aren't the activation energies of diffusion. A hop is a site's lowest of its sort in r²SCAN, even where the defect would sooner ionise. A site has no value where none of that sort was converged, and may have none where its search suggests a lower one, so those that have one needn't be typical. Nor has it one in a method in which the hop is shallow, with a filled level at its start or a counted saddle over the conduction edge or within 0.3 eV of it. A random sample of defects was repeated, across some tens of amorphous oxides of In or Sn with various other cations. Against the RPA at the same structures, 227 barriers differed by 14% of their mean in r²SCAN, 8% in HSE06, 7% in DD-PBE0 and 18% in HISS (root mean squares). On average r²SCAN's were 7% lower, and HISS's 7% higher. The following tests are of the same methods in amorphous In–Ga–Zn oxides, and not in this film. Converged again in cells eight times as large, in r²SCAN at the lower cutoff, 61 barriers moved by 0.10 eV (root mean square; 12% of their mean), and most where the defect rearranges the film widely. Nine more had saddles whose filled level lay over r²SCAN's conduction edge or within 0.3 eV of it, and at least four of those ionised. Even with their electrons kept at the defect, the nine fell by 25% on average (17% in HSE06 at those structures), and two by over 75%. Nothing that this method gives for defects in this film has been checked against measurements. Against six measured amorphous oxides with Sn or Mg, HSE06's gaps were on average 31% too narrow, and HISS's and DD-PBE0's 12 and 15% off (root mean squares). What follows is of the same method in oxides of In, Ga and Zn alone. We found no measured barrier or rate that is known to be this defect's, so these values are unchecked. Models of films' anneals and transistors' drift that were built on like calculations have missed their tests against measurements."], "members": [{"member": "cell 1, site 68 (In4)", "note": "In r²SCAN it would probably ionise first.", "HSE06": 1.0, "DD-PBE0": 1.02, "HISS": 1.1, "HSE06, relaxed": 1.01}, {"member": "cell 2, site 141 (In3)", "note": "In r²SCAN it would probably ionise first.", "r²SCAN": 1.42, "HSE06": 1.46, "DD-PBE0": 1.46, "HISS": 1.66, "HSE06, relaxed": 1.44}, {"member": "cell 3, site 100 (In3)", "note": "In r²SCAN it would probably ionise first.", "HSE06": 0.97, "DD-PBE0": 0.97, "HISS": 1.07, "HSE06, relaxed": 0.9}, {"member": "cell 3, site 106 (In4)", "note": "Its defect led to a lower form of the cell. In r²SCAN it would probably ionise first.", "DD-PBE0": 1.98, "HISS": 2.18, "HSE06, relaxed": 1.99}, {"member": "cell 3, site 133 (In4)", "note": "In r²SCAN it would probably ionise first.", "r²SCAN": 1.39, "HSE06": 1.48, "DD-PBE0": 1.48, "HISS": 1.67, "HSE06, relaxed": 1.48}, {"member": "cell 4, site 150 (In4)", "note": "Its defect led to a lower form of the cell. In r²SCAN it would probably ionise first.", "DD-PBE0": 1.86}, {"member": "cell 4, site 98 (In5)", "note": "Its own metals are In4. In r²SCAN it would probably ionise first.", "HSE06": 2.73, "DD-PBE0": 2.75, "HISS": 3.08}, {"member": "cell 5, site 79 (In3)", "note": "In r²SCAN it would probably ionise first.", "DD-PBE0": 2.14}, {"member": "cell 6, site 95 (In4)", "note": "In r²SCAN it would probably ionise first.", "HSE06": 2.01, "DD-PBE0": 2.02, "HISS": 2.17, "HSE06, relaxed": 2.01}], "agreement": {"margin": 0.05, "all methods": {"on_each_member's_sign": {"agree": 7, "disagree": 0}, "on_each_pair's_order": {"agree": 18, "disagree": 0, "too_close_to_tell": 3}}, "HISS against DD-PBE0": {"on_each_member's_sign": {"agree": 7, "disagree": 0}, "on_each_pair's_order": {"agree": 18, "disagree": 0, "too_close_to_tell": 3}, "mean_difference": 0.179, "mean_absolute_difference_as_percent_of_the_mean_size": 10.7, "mean_absolute_difference_in_changes_between_members_as_percent_of_their_mean_size": 12.7}, "HSE06 against DD-PBE0": {"on_each_member's_sign": {"agree": 6, "disagree": 0}, "on_each_pair's_order": {"agree": 13, "disagree": 0, "too_close_to_tell": 2}, "mean_difference": -0.00833, "mean_absolute_difference_as_percent_of_the_mean_size": 0.5, "mean_absolute_difference_in_changes_between_members_as_percent_of_their_mean_size": 1.4}, "HSE06, relaxed against DD-PBE0": {"on_each_member's_sign": {"agree": 6, "disagree": 0}, "on_each_pair's_order": {"agree": 12, "disagree": 0, "too_close_to_tell": 3}, "mean_difference": -0.0167, "mean_absolute_difference_as_percent_of_the_mean_size": 1.3, "mean_absolute_difference_in_changes_between_members_as_percent_of_their_mean_size": 5.6}, "r²SCAN against DD-PBE0": {"on_each_member's_sign": {"agree": 2, "disagree": 0}, "on_each_pair's_order": {"agree": 0, "disagree": 0, "too_close_to_tell": 1}, "mean_difference": -0.065, "mean_absolute_difference_as_percent_of_the_mean_size": 4.4, "mean_absolute_difference_in_changes_between_members_as_percent_of_their_mean_size": null}}}]}